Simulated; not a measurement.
{"formula": "MgZr(PO4)2·4H2O", "space_group": "P-1", "property": "Bader charges", "method": {"name": "r²SCAN, with Bader's analysis of the density", "program": "our DFT code", "known_error": "In our tests on over 100 crystals, our DFT code's and VASP's mean charges of an element differed by 0.01 e in the median, and by about 0.3 e at most, in perchlorates, where our DFT code's match a calculation with all the electrons."}, "notes": ["Sites are numbered by element in the order of the structure's list, and are given only where an element's atoms differ by 0.05 e or more.", "A Bader charge is not an oxidation state: in a salt it's usually smaller, and in an alloy it also counts how the atoms share the space.", "Our own script averages the atoms' charges, and gives any maximum of the density on a bond between two like atoms of a non-metal or metalloid to those atoms.", "The remaining notes are on the crystal's structure and ground state.", "The gap in r²SCAN is typically 20 to 30% too narrow, by our tests."], "values": {"mean_charges_e": {"Mg": 1.78, "Zr": 2.82, "H": 0.63, "P": 3.9, "O": -1.46}, "charges_of_unlike_sites_e": {"O1": -1.52, "O2": -1.52, "O3": -1.3, "O4": -1.52, "O5": -1.31, "O6": -1.59, "O7": -1.59, "O8": -1.27, "O9": -1.53, "O10": -1.28, "O11": -1.52, "O12": -1.53}, "mean_basin_volumes_Å3": {"Mg": 4.6, "Zr": 10.0, "H": 1.9, "P": 2.8, "O": 16.5}}, "structure": {"cell": {"a": 5.259, "b": 9.394, "c": 9.626, "alpha": 97.14, "beta": 92.09, "gamma": 90.56}, "sites": [["Mg", "1a", 0, 0, 0], ["Mg", "1e", 0.5, 0.5, 0], ["Zr", "2i", 0.2436, 0.7529, 0.5096], ["H", "2i", 0.0549, 0.5904, 0.1256], ["H", "2i", 0.0874, 0.7702, 0.8332], ["H", "2i", 0.1778, 0.7405, 0.986], ["H", "2i", 0.2236, 0.1436, 0.8038], ["H", "2i", 0.3029, 0.6605, 0.2007], ["H", "2i", 0.3402, 0.2428, 0.0386], ["H", "2i", 0.4488, 0.3172, 0.1829], ["H", "2i", 0.4402, 0.0558, 0.8689], ["P", "2i", 0.2306, 0.0483, 0.3194], ["P", "2i", 0.2752, 0.4414, 0.6778], ["O", "2i", 0.0161, 0.1578, 0.3481], ["O", "2i", 0.0345, 0.3776, 0.599], ["O", "2i", 0.1604, 0.8138, 0.9223], ["O", "2i", 0.1626, 0.9092, 0.3803], ["O", "2i", 0.2263, 0.6286, 0.1078], ["O", "2i", 0.244, 0.449, 0.8358], ["O", "2i", 0.2636, 0.0145, 0.1622], ["O", "2i", 0.2769, 0.1054, 0.8886], ["O", "2i", 0.3284, 0.5934, 0.6393], ["O", "2i", 0.3557, 0.3347, 0.0981], ["O", "2i", 0.4779, 0.1149, 0.3897], ["O", "2i", 0.502, 0.3428, 0.6378]], "relaxed_in": "r²SCAN", "starting_structure": "a measured one from the Crystallography Open Database"}, "ground_state": {"method": "r²SCAN", "program": "our DFT code", "energy_above_hull_meV_per_atom": 0, "magnetic_order": "none"}, "run_times": {"this_property": ["Our DFT code, r²SCAN single point with Bader charges (48 atoms, 84 k-points): 41 s on 16 vCPUs (AMD EPYC)."]}}